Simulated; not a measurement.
{"fragment": "Ta(NH3)Cp(CO)4", "formula": "TaC9H8NO4", "abbreviations": {"Cp": "cyclopentadienyl, C5H5"}, "face": "ε-TaN(10-11)", "about": "Part of a network of reactions for the thermal atomic layer deposition of TaN on itself. The slab was cut from the crystal at rev-vdW-DF2's lattice (a = 5.210, c = 2.913 Å), and is 9.2 Å thick, with its lowest 58% of atoms held and N outermost. In rev-vdW-DF2 it had the lowest surface energy of 12 endings with the film's own formula, of 4 low-index faces that aren't polar, each in its smallest cell. In rev-vdW-DF2's tests of this slab with Cl, CO and an adatom, a finer k-mesh than the energies' moved an energy of adsorption by up to 0.02 eV (0.7%), a wider cell (where the site was the same) by 0.006 eV (0.3%), and more held layers by 0.03 eV (1.1%), where the percentages are of those energies' mean size. Vibrations are taken on a rigid slab, so by the reduced mass the stretch of a bond to one of its N, other than H's, can be a quarter or more too low. The film is taken to be this form of the crystal, though it may grow in another, or be amorphous.", "method": "Plane-wave PAW DFT. rev-vdW-DF2 made the structures and vibrations, from starts that learned potentials proposed, and r²SCAN+rVV10, optB88-vdW and RPBE are single points on those structures. optB88-vdW is close kin to rev-vdW-DF2, so their agreement shows little, and RPBE has no dispersion, so it binds large fragments too weakly. A star marks what is adsorbed. Each fragment is alone in its cell on a clean face, where a film that grows is crowded and rough. Energies are electronic, with no zero-point energy unless they say so. The slab is Ta84N84, with its lowest 98 atoms held, in a cell of 1.96 nm² by 27.5 Å, with a dipole correction. Its k-mesh is 2×2 shifted for structures and 2×2 shifted for energies, which are extrapolated from a Gaussian smearing of 0.2 eV. Each energy had a search for lower electronic states. rev-vdW-DF2's also tested for a magnet, and the other methods have spin only where it found one. Free molecules and solids were relaxed in rev-vdW-DF2 too, in cells and meshes of their own, and each method has one cutoff for them and the slab. Atoms count as bonded within 1.22 times the sum of their covalent radii plus 0.1 Å, and hollows of different stacking aren't told apart. Wavenumbers are with the slab held still, so by the reduced mass the stretch of a bond to one of its atoms is too low, by up to about half where that atom is much the lighter.", "search": "The learned potential PET-MAD relaxed 112 starts, which were made by docking it at random sites. It then tried 96 changes to the lowest. Another learned potential relaxed 144 more starts. DFT relaxed 5 of the proposed structures. Its state came from none of those searches' starts, but from a second search or a saddle's descent.", "known_errors": ["Against 9 binding energies of H, O and small molecules on Ru, Rh and Ir, derived from measurements, the mean absolute error was 0.33 eV (29% of the mean size) in rev-vdW-DF2, 0.49 (43%) in r²SCAN+rVV10, 0.33 (29%) in optB88-vdW and 0.29 (25%) in RPBE. In rev-vdW-DF2, all of them were too strong. RPBE's error is mostly that of NH₃ and two alkanes, which it binds too weakly or not at all. In rev-vdW-DF2, 7 differences between them of over 0.2 eV (0.61 on average) were 25% off, and 100% had the right sign. So rev-vdW-DF2 missed our pass mark (0.2 eV and 25%, with differences under 50% off and 85% right in sign). Trends between faces are barely tested. No measured case had a halogen, a precursor or a large ligand, or was on Mo or a compound.", "In all 26 whole reactions that were checked against tabulated enthalpies (of metal halides, carbonyls and RuO₄), all four methods put the way from the gaseous precursor to the film too far uphill, by a mean 1.6 to 1.9 eV a molecule (47% to 57% of the mean size). Their spread doesn't show this error, and how it's shared among the steps is unknown.", "A random 75 early fragments were searched again, about three times as hard and from another seed. In rev-vdW-DF2 that found a state over 0.1 eV lower (3% of a mean formation energy) in 6 of them, by at most 0.8 eV. The larger ones among them had had about 50 to 65 starts on PET-MAD, where later ones have 112."], "first_starts_that_became_something_else_on_PET-MAD": {"Ta(NH3)Cp(CO)3* + CO*": 12, "Ta(OCCO)(NH3)Cp(CO)2*": 10, "Ta(NH3)(CO)4* + (Cp)*": 5, "Ta(cyclo[CH(CO)CHCHCHCH])(NH3)(CO)3*": 3, "others": 18}, "formation_energy_eV": {"reaction": "Ta(solid) + 9 CH4(g) + 4 H2O(g) + NH3(g) → Ta(NH3)Cp(CO)4* + 19.5 H2(g)", "rev-vdW-DF2": 8.62, "r²SCAN+rVV10": 9.77, "optB88-vdW": 8.07, "RPBE": 12.96, "range": "4.89 eV, 50% of their mean size (1.70 eV without RPBE)", "signs": "agree"}, "in_rev-vdW-DF2": {"bonded": "Ta to 1 N and 3 Ta; C to 3 Ta (×2); O to 2 Ta (×2); O to 1 Ta; C to 2 Ta", "bonds_to_the_slab_Å": {"Ta1–N(s)": [2.17], "Ta1–Ta(s)": [2.84, 3.0, 3.26], "C12–Ta(s)": [2.21, 2.38, 2.4], "O13–Ta(s)": [2.18, 2.26], "C16–Ta(s)": [2.21, 2.25, 2.77], "O17–Ta(s)": [2.03], "C18–Ta(s)": [2.21, 2.26], "O19–Ta(s)": [2.08, 2.22]}, "own_bonds_Å": {"C2–C4": 1.38, "C4–C6": 1.44, "C6–C8": 1.38, "Ta1–C10": 2.37, "C2–C10": 1.47, "C8–C10": 1.46, "Ta1–C12": 2.38, "C12–O13": 1.42, "Ta1–C14": 2.19, "C14–O15": 1.15, "Ta1–C16": 2.18, "C16–O17": 1.37, "Ta1–C18": 2.41, "C18–O19": 1.42, "Ta1–N20": 2.28}, "bader_charge_e": -3.12, "bader_charges_e": {"Ta1": 2.04, "C2": -0.07, "C4": -0.05, "C6": -0.08, "C8": -0.09, "C10": -0.29, "C12": -0.47, "O13": -1.11, "C14": 0.88, "O15": -1.1, "C16": -0.43, "O17": -1.09, "C18": -0.43, "O19": -1.1, "N20": -1.09}, "work_function_eV": {"clean": 4.27, "with_it": 4.51}, "d_band_centre_of_the_bonded_atoms_when_clean_eV": 0.94, "largest_move_of_a_slab_atom_Å": 0.18, "wavenumbers_cm-1": "39 49 57 68 73 95 104 123 136 146 153 163 186 218 255 280 283 303 319 331 341 377 383 393 400 418 424 476 494 525 540 570 581 592 624 648 654 732 748 789 818 825 849 855 882 894 975 998 1035 1042 1069 1107 1173 1227 1287 1376 1397 1494 1564 1578 2002 3010 3095 3112 3124 3133 3301 3414 3450", "poses_and_their_eV_above_it_on_the_structures_mesh": [["Ta to 1 N and 3 Ta; C to 3 Ta (×2); O to 2 Ta (×2); O to 1 Ta; C to 2 Ta", 0.0], ["Ta to 1 Ta; O to 1 Ta (×2); C to 2 Ta; O to 2 Ta; C to 1 N and 1 Ta", 0.14], ["C to 1 Ta; O to 1 Ta; C to 1 N and 1 Ta; O to 2 Ta (×2); C to 3 Ta", 0.35], ["O to 1 Ta; C to 1 N and 2 Ta; O to 2 Ta (×2); C to 2 Ta", 0.48]], "structure_Å": "Ta1 0.00 0.00 1.29; C2 -0.73 2.18 3.53; H3 -0.36 3.09 3.07; C4 -0.58 1.80 4.85; H5 -0.03 2.35 5.62; C6 -1.22 0.53 5.04; H7 -1.30 0.00 5.99; C8 -1.78 0.13 3.84; H9 -2.41 -0.74 3.67; C10 -1.44 1.12 2.81; H11 -2.22 1.38 2.09; C12 0.00 2.18 0.35; O13 -0.15 3.57 0.64; C14 1.49 0.92 2.61; O15 2.37 1.34 3.21; C16 -1.85 -0.98 0.68; O17 -2.99 -1.37 1.31; C18 2.25 -0.70 0.78; O19 3.40 0.12 0.63; N20 0.17 -1.73 2.77; H21 -0.51 -2.45 2.53; H22 -0.01 -1.41 3.73; H23 1.11 -2.14 2.70; Ta(s) -1.03 -1.85 -1.18; Ta(s) -1.61 1.30 -0.87; N(s) 0.00 -0.03 -0.87; Ta(s) 1.93 1.07 -0.50; Ta(s) 1.02 3.71 -1.19; Ta(s) -1.73 4.70 -0.52; Ta(s) -3.78 -0.80 -0.47; Ta(s) 2.17 -2.33 -0.78; Ta(s) 4.65 -0.01 -1.20"}, "run_times": ["a search for a fragment's poses with the learned potential PET-MAD (191 atoms): 2,284 s on 16 vCPUs (AMD EPYC).", "relaxations with a learned potential, and not DFT (191 atoms): 45 s on one shared H100.", "rev-vdW-DF2 relaxation of a slab, 6 runs (168 to 191 atoms): 202 to 8,795 s each on 16 vCPUs (AMD EPYC, Intel Xeon).", "a run of the DFT code that needed more memory, 2 runs (168 to 191 atoms): 312 to 422 s each on 16 vCPUs (AMD EPYC).", "rev-vdW-DF2 single point on a slab, with a search for lower electronic states, 2 runs (168 to 191 atoms): 707 to 890 s each on 32 vCPUs (AMD EPYC).", "r²SCAN+rVV10 single point on a slab, with a search for lower electronic states, 2 runs (168 to 191 atoms): 741 to 1,000 s each on 16 vCPUs (Intel Xeon).", "optB88-vdW single point on a slab, with a search for lower electronic states, 2 runs (168 to 191 atoms): 315 to 496 s each on 16 vCPUs (Intel Xeon).", "RPBE single point on a slab, with a search for lower electronic states, 2 runs (168 to 191 atoms): 431 to 434 s each on 16 vCPUs (Intel Xeon).", "rev-vdW-DF2 single point on a slab, with a search for lower electronic states (168 atoms): 192 s on 16 vCPUs (AMD EPYC).", "rev-vdW-DF2 force constants of an adsorbate by finite differences in the DFT code, 4 runs (191 atoms): 3,312 to 5,142 s each on 16 vCPUs (AMD EPYC, Intel Xeon)."]}